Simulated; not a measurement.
{"formula": "RhNb3Se6", "space_group": "P6_322", "property": "orbital make-up of the electronic states", "method": {"name": "r²SCAN, with Löwdin's projections of the states", "program": "our DFT code", "known_error": "In our tests on 61 crystals, our DFT code and VASP agreed within 0.05 eV on a centre and 1 point on a share nine times in ten, but another choice of orbitals often changes a share by 10 to 60% of itself, and typically moves a centre by 0.1 eV, or by 0.3 for an early metal's d and 0.7 for a metal's p."}, "notes": ["Our DFT code projects the states on free atoms' orbitals, made orthogonal by Löwdin's method, and our own script averages over energy, so counts and shares are approximate.", "A shell's centre is the mean energy of the middle 80% of its filled states, over all its element's atoms, and its marks are the means around their 10% and 90% points. Its count includes its share of the bonds, so a formally empty shell has one too.", "Energies are from the Fermi level, and states are counted down to −12 eV, or −17 for Nb 4d and Se 4p. A shell may have gaps between its marks, so its centre is a mean and needn't be a level. Weight in a distant band can pull a mark far out, and the centre too.", "Densities of states are of both spins, and are converged to about 5%, except beside narrow peaks and in dips. Those at the Fermi level are averaged over about 0.1 eV, so beside a steep edge they take in its tail.", "The rest of the states lies in shells that aren't named, such as most elements' outer s, or in no orbital, as between the atoms. Most metals' empty p shells aren't projected on, so their neighbours' counts and shares take in part of that weight.", "These states are calculated without spin–orbit coupling, which would split Se 4p."], "values": {"filled_shells": {"Rh 4d": {"electrons_per_atom": 8.1, "centre_eV": -3.05, "lower_mark_eV": -5.6, "upper_mark_eV": -1.1}, "Nb 4d": {"electrons_per_atom": 4.2, "centre_eV": -3.06, "lower_mark_eV": null, "upper_mark_eV": -0.6}, "Se 4p": {"electrons_per_atom": 4.3, "centre_eV": -4.1, "lower_mark_eV": -6.1, "upper_mark_eV": -1.8}}, "states_at_the_fermi_level_per_eV_per_atom": 0.45, "mean_states_per_eV_per_atom_in_ranges_from_the_fermi_level": {"−1.5 to 0 eV": 0.48, "−0.3 to 0 eV": 0.42, "0 to 0.3 eV": 0.59, "0 to 1.5 eV": 0.27}, "shares_at_the_fermi_level_percent": {"Nb 4d": 49, "Se 4p": 22, "Rh 4d": 22, "the rest": 6}, "states_at_the_fermi_level_per_eV_per_atom_of_its_element": {"Rh 4d": 0.98, "Nb 4d": 0.73, "Se 4p": 0.17}}, "structure": {"cell": {"a": 6.042, "c": 12.601}, "sites": [["Rh", "2c", "1/3", "2/3", 0.25], ["Nb", "2a", 0, 0, 0], ["Nb", "4f", "1/3", "2/3", 0.5008], ["Se", "12i", 0.0045, 0.3331, 0.8681]], "relaxed_in": "r²SCAN", "starting_structure": "a calculated one from the Materials Project"}, "ground_state": {"method": "r²SCAN", "program": "our DFT code", "energy_above_hull_meV_per_atom": 26, "magnetic_order": "none"}, "notes_on_the_results": {"notes": ["Part of Nb 4d lies far down, among the s bands, which pull its lower mark down to −8.4 eV, so that isn't given as a value.", "Within 1.5 eV of the Fermi level the density of states, per eV and atom and averaged over about 0.1 eV, is highest (0.87) at −1.45 eV. It stays above half of that from −1.58 to −0.78 eV, which reaches beyond those 1.5 eV. Unaveraged, it is under 0.002, as in a gap or a very light band, from about +0.96 to +1.31 eV."]}, "run_times": {"this_property": ["Our DFT code, r²SCAN single point with density of states (20 atoms, 147 k-points, 1,014-point k-mesh for the density of states): 76 s on 16 vCPUs (AMD EPYC)."]}}